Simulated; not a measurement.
{"formula": "Si2BAs", "space_group": "I-42d", "property": "Raman spectrum", "method": {"name": "harmonic modes at Γ, from force constants, Born charges and Raman tensors by perturbation theory in r²SCAN, with Placzek's formula for a powder's areas at 532 nm and 300 K, off resonance", "program": "The DFT code, with our own scripts for the modes, their symmetries and their areas", "known_error": "In our tests on 40 insulators, half of 110 measured Raman lines were met within 1.4%, and nine in ten within 7%."}, "notes": ["Strongest means of largest area. Widths aren't calculated, and a narrow line may stand taller.", "Only a few kinds of bond are examined in naming a mode's motion, so it may also stretch others.", "Stability away from Γ wasn't calculated."], "caution": "Some of these results are doubtful; see the notes after them.", "structure": {"cell": {"a": 5.085, "c": 10.043}, "sites": [["Si", "8d", 0.188, 0.25, 0.125], ["B", "4a", 0, 0, 0], ["As", "4b", 0, 0, 0.5]], "relaxed_in": "r²SCAN", "starting_structure": "a calculated one from the Alexandria database"}, "values": {"lines_allowed_by_symmetry": 13, "strongest_line_cm-1": null, "strongest_line_percent_of_area": null, "strongest_line_efficiency_1e-9_per_cm_per_sr": null, "total_efficiency_1e-9_per_cm_per_sr": null, "lines": [{"frequency_cm-1": 159, "symmetry": "E", "area_percent_of_strongest": null, "kinetic_energy_and_motion": "As 72%, Si 26%"}, {"frequency_cm-1": 199, "symmetry": "B1", "area_percent_of_strongest": null, "kinetic_energy_and_motion": "As 87%"}, {"frequency_cm-1": 255, "symmetry": "B2", "area_percent_of_strongest": null, "kinetic_energy_and_motion": "Si 50%, As 34%, B 16%"}, {"frequency_cm-1": 270, "symmetry": "E", "area_percent_of_strongest": null, "kinetic_energy_and_motion": "Si 67%, As 18%"}, {"frequency_cm-1": 345, "symmetry": "E", "area_percent_of_strongest": null, "kinetic_energy_and_motion": "Si 66%, As 26%"}, {"frequency_cm-1": 367, "symmetry": "E", "area_percent_of_strongest": null, "kinetic_energy_and_motion": "Si 67%, As 31%"}, {"frequency_cm-1": 381, "symmetry": "A1", "area_percent_of_strongest": null, "kinetic_energy_and_motion": "Si 100%"}, {"frequency_cm-1": 383, "symmetry": "B1", "area_percent_of_strongest": null, "kinetic_energy_and_motion": "Si 84%"}, {"frequency_cm-1": 395, "symmetry": "B2", "area_percent_of_strongest": null, "kinetic_energy_and_motion": "Si 86%"}, {"frequency_cm-1": 625, "symmetry": "E", "area_percent_of_strongest": null, "kinetic_energy_and_motion": "B 87%; stretches Si–B"}, {"frequency_cm-1": 689, "symmetry": "B1", "area_percent_of_strongest": null, "kinetic_energy_and_motion": "B 96%; stretches Si–B"}, {"frequency_cm-1": 711, "symmetry": "E", "area_percent_of_strongest": null, "kinetic_energy_and_motion": "B 78%, Si 22%; stretches Si–B"}, {"frequency_cm-1": 754, "symmetry": "B2", "area_percent_of_strongest": null, "kinetic_energy_and_motion": "B 76%, Si 24%; stretches Si–B"}], "optical_modes_by_where_symmetry_allows_them": {"Raman": "A1 + 3B1", "Raman and infrared": "3B2 + 6E", "neither Raman nor infrared": "2A2"}, "mean_electronic_permittivity": null}, "ground_state": {"method": "r²SCAN", "program": "dft", "energy_above_hull_meV_per_atom": 20, "magnetic_order": "none"}, "notes_on_the_results": {"notes": ["In r²SCAN the crystal has almost no gap, so any laser would be in resonance.", "In r²SCAN the least direct gap is only 0.27 eV, under our limit of 0.3 eV, below which the response to a field may not be converged.", "In r²SCAN the least direct gap is only 0.27 eV, under our limit of 0.7 eV, below which a response of third order depends strongly on the gap, and may not be converged. So the lines' areas, the permittivity and any longitudinal frequency are unsettled, and nothing that rests on them counts as a value.", "By the unsettled areas, the line of largest area, at 381 cm⁻¹ and of symmetry A1, has an efficiency of 1687 × 10⁻⁹ per cm and steradian, and 27% of the area of all the transverse lines. Together, they have 6214 × 10⁻⁹ per cm and steradian.", "The line at 395 cm⁻¹ is 80% as strong as the strongest, so a small error could make them change places.", "In the vibration at 381 cm⁻¹, with the largest move of an atom taken as 0.1 Å, the first-order changes of length include +0.05 Å for Si–B (2.03 Å long) and −0.07 Å for Si–As (2.39 Å long).", "With a least direct gap of only 0.27 eV in r²SCAN, the Raman strengths are rough, and in our test a gap of 1.2 eV gave ZnO the wrong strongest line. They grow fast as a gap narrows, so any error in the gap shows in them, and a laser of 2.33 eV that is near the real gap, or above it, gives other strengths, by resonance.", "Polar modes are given at their transverse frequencies, with only the Raman area that is scattered within about 15 cm⁻¹ of those. Their longitudinal and oblique waves scatter at other frequencies, up to 781 cm⁻¹, and are left out of the lines, the total and the shares.", "The remaining notes are on the crystal's structure and ground state.", "In r²SCAN, a gap as narrow as this crystal's is often half the real one, or less."]}, "run_times": {"this_property": ["r²SCAN DFPT Γ-point phonons with their ground state (8 atoms, 288 k-points): 18 s on 16 vCPUs (AMD EPYC).", "r²SCAN DFPT Γ-point phonons, permittivity and Born charges with their ground state (8 atoms, 288 k-points, further k-points of its own for the field's response): 55 s on 16 vCPUs (AMD EPYC).", "r²SCAN DFPT Raman tensors and χ⁽²⁾ with their ground state (8 atoms, 5×5×5 k-mesh, 9×9×9 k-mesh for the density and further k-points of its own for the field's response): 3.3 min on 16 vCPUs (AMD EPYC).", "Together these used 72 vCPU-minutes."]}}